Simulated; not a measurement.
{"formula": "RbTl2InCl4", "space_group": "P2/m", "property": "refractive index and optical absorption", "method": {"name": "r²SCAN+rVV10 by independent particles, moved to HSE06's gap, without excitons, local fields, phonons or spin–orbit coupling", "program": "dft", "known_error": "In our tests on 54 crystals with direct gaps over 1.2 eV, it missed the refractive index measured below the gap by 3% on average, while Abbe numbers were about a quarter too high, and absorption near the edge was often only half the measured."}, "notes": ["If p, d or f levels of Tl form a band edge, spin–orbit coupling mixes them, which can shrink the spread between polarisations.", "The onsets share the error of HSE06's gap. In our tests on 150 semiconductors to which it gave 1 to 4 eV, HSE06 missed the measured gap by 0.3 eV on average, and was up to about 1 eV too narrow in ionic ones.", "In our tests on five halides of Tl or Pb, HSE06's gap with the coupling was 0.4 to 1.0 eV narrower than the measured one.", "Coordinates of k are in the reciprocal axes of the conventional cell.", "The remaining notes are on the crystal's structure and ground state.", "Without spin–orbit coupling, the gap in r²SCAN+rVV10 of a halide of Tl or Pb is typically about 10% too narrow.", "With spin–orbit coupling a gap in r²SCAN+rVV10 is usually too narrow, so it needn't be nearer the real one than the gap without."], "caution": "Some of these results are doubtful; see the notes after them.", "structure": {"cell": {"a": 7.829, "b": 4.527, "c": 7.831, "beta": 109.47}, "sites": [["Rb", "1a", 0, 0, 0], ["Tl", "1e", 0.5, 0.5, 0], ["Tl", "1g", 0.5, 0, 0.5], ["In", "1f", 0, 0.5, 0.5], ["Cl", "2m", 0.2495, 0, 0.7478], ["Cl", "2n", 0.2515, 0.5, 0.2532]], "relaxed_in": "r²SCAN+rVV10", "starting_structure": "a calculated one from the Alexandria database"}, "values": {"refractive_index_at_long_wavelengths": 2.0, "electronic_permittivity": 4.0, "refractive_index_at_589_nm": 2.1, "birefringence_at_long_wavelengths": 0.003, "birefringence_at_589_nm": 0.004, "abbe_number": 11, "onset_of_direct_absorption_at_1_per_μm_eV": 2.84, "onset_above_band_gap_eV": 0.06, "onset_of_direct_absorption_at_10_per_μm_eV": 3.65, "direct_absorption_at_589_nm_per_μm": 0, "efficiency_of_an_ideal_solar_cell_0.5_μm_thick_by_direct_absorption_percent": 6.3}, "ground_state": {"method": "r²SCAN+rVV10", "program": "dft", "energy_above_hull_meV_per_atom": 71, "magnetic_order": "none"}, "notes_on_the_results": {"notes": ["Every transition is moved up by 0.51 eV, which makes the least direct gap 2.79 eV, as in HSE06. That is also its band gap, to within 0.02 eV.", "The transition across r²SCAN+rVV10's least direct gap, at the zone-boundary point k = (0.5, 0.5, −0.5), is allowed: its Kane energy 2|p|²/m is 1.65 eV, as a mean over polarisations.", "Some polarisation reaches 1 per μm at 2.81 eV, and at 3.22 eV all of them do, a spread of 0.41 eV. The first polarisation lies along b and the last at 35° from c, 90° apart.", "Up to 10 eV, the mean ε₂, smoothed by 0.1 eV, has peaks of 2.7 at 4.3 eV, 6.3 at 6.2 eV, 4.6 at 7.1 eV and 4.2 at 8.3 eV.", "Sunlight (AM1.5G) offers 3.3 mA/cm² above the band gap of 2.78 eV, of which a film 500 nm thick on a mirror, with no reflection at its front, absorbs 2.8. With only the radiative loss of a perfect absorber with that gap, a film's efficiency would be 6.3%.", "Spin–orbit coupling, which is left out, narrows the least direct gap by 0.15 eV, and may move the onsets by as much. The Abbe number would be lower, with the edge so near to blue light."]}, "run_times": {"this_property": ["HSE06 single point with band energies (8 atoms, 45 k-points, bands at 4 k-points): 41 s on 16 vCPUs (Intel Xeon).", "r²SCAN+rVV10 single point with independent-particle optics (8 atoms, 54 k-points, 84 bands, k·p interpolation between the k-points): 79 s on 4 vCPUs (Intel Xeon).", "r²SCAN+rVV10 single point with independent-particle optics (8 atoms, 54 k-points, 1 k-point for the optics, 17 empty bands): 42 s on 4 vCPUs (Intel Xeon).", "Together these used 19 vCPU-minutes."]}}